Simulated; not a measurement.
{"series": "The ions of WH₆₋ₙClₙ, in the gas", "what_changes": "the number of H ligands that Cl replaces, n", "about": "These values are gathered from the members' own records, and the series may have further members that aren't given here. A pair of members is compared in the methods that have both. The methods disagree on it if two put it in opposite orders, each by more than any stated margin, and it's otherwise too close to tell if one is within that margin. Signs are counted likewise. A percentage is null where the mean size is within the margin. Agreement between methods doesn't show that they're right.", "quantities": [{"quantity": "the vertical ionisation energy, in eV", "methods_and_checks": ["Single points in PySCF, in a triple-zeta basis with diffuse functions (quadruple zeta for CCSD(T)), on ωB97X-D3(BJ) structures, with a shared spin–orbit shift and, unless the value is vertical, zero-point energy. A member may never have been made. The check that follows covers only the members that are marked as within it. On 24 measured vertical ionisation energies of transition metals' compounds (d⁰ and d¹⁰ halides and oxides, metallocenes and two carbonyls), ωB97M-V is off by a mean of 0.22 eV (2.3%), which passes the limit of 5% that was set beforehand, as do its trends."], "members": [{"member": "WH6", "ωB97M-V": 10.84, "PBE0-D3(BJ)": 10.75, "r²SCAN-D4": 10.72, "B2GP-PLYP-D3(BJ)": 10.92, "CCSD(T)": 10.92}, {"member": "WH2Cl4", "ωB97M-V": 10.37, "PBE0-D3(BJ)": 10.07, "r²SCAN-D4": 9.84, "B2GP-PLYP-D3(BJ)": 10.12, "CCSD(T)": 10.29}, {"member": "WHCl5", "note": "In B2GP-PLYP-D3(BJ), WHCl5⁺ at the neutral's structure slid away from the electronic state that it started in.", "ωB97M-V": 10.65, "PBE0-D3(BJ)": 10.3, "r²SCAN-D4": 10.04, "B2GP-PLYP-D3(BJ)": 10.64, "CCSD(T)": 10.53}, {"member": "WCl6", "ωB97M-V": 11.26, "PBE0-D3(BJ)": 10.8, "r²SCAN-D4": 10.53, "B2GP-PLYP-D3(BJ)": 11.09, "CCSD(T)": 11.06}], "agreement": {"margin": 0.05, "all methods": {"on_each_member's_sign": {"agree": 4, "disagree": 0}, "on_each_pair's_order": {"agree": 5, "disagree": 1}}, "PBE0-D3(BJ) against ωB97M-V": {"on_each_member's_sign": {"agree": 4, "disagree": 0}, "on_each_pair's_order": {"agree": 5, "disagree": 0, "too_close_to_tell": 1}, "mean_difference": -0.3, "mean_absolute_difference_as_percent_of_the_mean_size": 2.8, "mean_absolute_difference_in_changes_between_members_as_percent_of_their_mean_size": 40.6}, "r²SCAN-D4 against ωB97M-V": {"on_each_member's_sign": {"agree": 4, "disagree": 0}, "on_each_pair's_order": {"agree": 5, "disagree": 1}, "mean_difference": -0.498, "mean_absolute_difference_as_percent_of_the_mean_size": 4.6, "mean_absolute_difference_in_changes_between_members_as_percent_of_their_mean_size": 66.8}, "B2GP-PLYP-D3(BJ) against ωB97M-V": {"on_each_member's_sign": {"agree": 4, "disagree": 0}, "on_each_pair's_order": {"agree": 6, "disagree": 0}, "mean_difference": -0.0875, "mean_absolute_difference_as_percent_of_the_mean_size": 1.2, "mean_absolute_difference_in_changes_between_members_as_percent_of_their_mean_size": 40.2}, "CCSD(T) against ωB97M-V": {"on_each_member's_sign": {"agree": 4, "disagree": 0}, "on_each_pair's_order": {"agree": 6, "disagree": 0}, "mean_difference": -0.08, "mean_absolute_difference_as_percent_of_the_mean_size": 1.1, "mean_absolute_difference_in_changes_between_members_as_percent_of_their_mean_size": 30.8}}}, {"quantity": "the adiabatic ionisation energy, in eV", "methods_and_checks": ["Single points in PySCF, in a triple-zeta basis with diffuse functions (quadruple zeta for CCSD(T)), on ωB97X-D3(BJ) structures, with a shared spin–orbit shift and, unless the value is vertical, zero-point energy. A member may never have been made. Each ion has the lowest form that any start reached. Other isomers weren't searched for, and may lie lower. The check that follows covers only the members that are marked as within it. On 23 measured adiabatic ionisation energies of transition metals' compounds (small oxides, carbonyls, Cp compounds and three monofluorides), ωB97M-V is off by a mean of 0.22 eV (2.9%), which passes the limit of 5% that was set beforehand, as do its trends."], "members": [{"member": "WH6", "note": "WH6⁺ has 2 new H–H contacts at a bonding distance (0.89, 0.97 Å). So this value isn't comparable with an intact ion's.", "ωB97M-V": 8.6, "PBE0-D3(BJ)": 8.62, "r²SCAN-D4": 8.7, "B2GP-PLYP-D3(BJ)": 8.66, "CCSD(T)": 8.73}, {"member": "WH2Cl4", "note": "WH2Cl4⁺ has 1 new H–H contact at a bonding distance (0.75 Å). So this value isn't comparable with an intact ion's.", "ωB97M-V": 7.59, "PBE0-D3(BJ)": 7.62, "r²SCAN-D4": 7.62, "B2GP-PLYP-D3(BJ)": 7.57, "CCSD(T)": 7.69}, {"member": "WHCl5", "note": "WHCl5⁺ has 1 stretched or broken W–H bond (3.23 Å) and 1 new Cl–H contact at a bonding distance (1.29 Å). So this value isn't comparable with an intact ion's.", "ωB97M-V": 7.33, "PBE0-D3(BJ)": 7.45, "r²SCAN-D4": 7.57, "B2GP-PLYP-D3(BJ)": 7.47, "CCSD(T)": 7.48}, {"member": "WCl6", "ωB97M-V": 10.16, "PBE0-D3(BJ)": 10.06, "r²SCAN-D4": 10.06, "B2GP-PLYP-D3(BJ)": 10.13, "CCSD(T)": 10.2}], "agreement": {"margin": 0.05, "all methods": {"on_each_member's_sign": {"agree": 4, "disagree": 0}, "on_each_pair's_order": {"agree": 5, "disagree": 0, "too_close_to_tell": 1}}, "PBE0-D3(BJ) against ωB97M-V": {"on_each_member's_sign": {"agree": 4, "disagree": 0}, "on_each_pair's_order": {"agree": 6, "disagree": 0}, "mean_difference": 0.0175, "mean_absolute_difference_as_percent_of_the_mean_size": 0.8, "mean_absolute_difference_in_changes_between_members_as_percent_of_their_mean_size": 7.1}, "r²SCAN-D4 against ωB97M-V": {"on_each_member's_sign": {"agree": 4, "disagree": 0}, "on_each_pair's_order": {"agree": 5, "disagree": 0, "too_close_to_tell": 1}, "mean_difference": 0.0675, "mean_absolute_difference_as_percent_of_the_mean_size": 1.4, "mean_absolute_difference_in_changes_between_members_as_percent_of_their_mean_size": 11.5}, "B2GP-PLYP-D3(BJ) against ωB97M-V": {"on_each_member's_sign": {"agree": 4, "disagree": 0}, "on_each_pair's_order": {"agree": 6, "disagree": 0}, "mean_difference": 0.0375, "mean_absolute_difference_as_percent_of_the_mean_size": 0.7, "mean_absolute_difference_in_changes_between_members_as_percent_of_their_mean_size": 6.2}, "CCSD(T) against ωB97M-V": {"on_each_member's_sign": {"agree": 4, "disagree": 0}, "on_each_pair's_order": {"agree": 6, "disagree": 0}, "mean_difference": 0.105, "mean_absolute_difference_as_percent_of_the_mean_size": 1.2, "mean_absolute_difference_in_changes_between_members_as_percent_of_their_mean_size": 3.8}}}, {"quantity": "the adiabatic electron affinity, in eV", "methods_and_checks": ["Single points in PySCF, in a triple-zeta basis with diffuse functions (quadruple zeta for CCSD(T)), on ωB97X-D3(BJ) structures, with a shared spin–orbit shift and, unless the value is vertical, zero-point energy. A member may never have been made. Each ion has the lowest form that any start reached. Other isomers weren't searched for, and may lie lower. The check that follows covers only the members that are marked as within it. On 36 measured adiabatic electron affinities of transition metals' compounds (mostly oxides and carbonyls, with only two halides), ωB97M-V is off by a mean of 0.20 eV (9.8%), which passes the limit of 12% that was set beforehand, as do its trends."], "members": [{"member": "WH6", "ωB97M-V": 1.58, "PBE0-D3(BJ)": 1.42, "r²SCAN-D4": 1.4, "B2GP-PLYP-D3(BJ)": 1.41, "CCSD(T)": 1.48}, {"member": "WH2Cl4", "ωB97M-V": 3.55, "PBE0-D3(BJ)": 3.3, "r²SCAN-D4": 3.17, "B2GP-PLYP-D3(BJ)": 3.24, "CCSD(T)": 3.39}, {"member": "WHCl5", "ωB97M-V": 3.98, "PBE0-D3(BJ)": 3.69, "r²SCAN-D4": 3.57, "B2GP-PLYP-D3(BJ)": 3.66, "CCSD(T)": 3.83}, {"member": "WCl6", "ωB97M-V": 4.44, "PBE0-D3(BJ)": 4.06, "r²SCAN-D4": 3.84, "B2GP-PLYP-D3(BJ)": 3.96, "CCSD(T)": 4.19}], "agreement": {"margin": 0.05, "all methods": {"on_each_member's_sign": {"agree": 4, "disagree": 0}, "on_each_pair's_order": {"agree": 6, "disagree": 0}}, "PBE0-D3(BJ) against ωB97M-V": {"on_each_member's_sign": {"agree": 4, "disagree": 0}, "on_each_pair's_order": {"agree": 6, "disagree": 0}, "mean_difference": -0.27, "mean_absolute_difference_as_percent_of_the_mean_size": 8.0, "mean_absolute_difference_in_changes_between_members_as_percent_of_their_mean_size": 7.8}, "r²SCAN-D4 against ωB97M-V": {"on_each_member's_sign": {"agree": 4, "disagree": 0}, "on_each_pair's_order": {"agree": 6, "disagree": 0}, "mean_difference": -0.393, "mean_absolute_difference_as_percent_of_the_mean_size": 11.6, "mean_absolute_difference_in_changes_between_members_as_percent_of_their_mean_size": 14.3}, "B2GP-PLYP-D3(BJ) against ωB97M-V": {"on_each_member's_sign": {"agree": 4, "disagree": 0}, "on_each_pair's_order": {"agree": 6, "disagree": 0}, "mean_difference": -0.32, "mean_absolute_difference_as_percent_of_the_mean_size": 9.4, "mean_absolute_difference_in_changes_between_members_as_percent_of_their_mean_size": 10.4}, "CCSD(T) against ωB97M-V": {"on_each_member's_sign": {"agree": 4, "disagree": 0}, "on_each_pair's_order": {"agree": 6, "disagree": 0}, "mean_difference": -0.165, "mean_absolute_difference_as_percent_of_the_mean_size": 4.9, "mean_absolute_difference_in_changes_between_members_as_percent_of_their_mean_size": 5.1}}}, {"quantity": "the peak of the total cross section for ionisation by electrons, in Å²", "methods_and_checks": ["The binary-encounter-Bethe (BEB) model, on PySCF's Hartree–Fock orbitals with its threshold moved to DFT's ionisation energy, or on G₀W₀'s levels from ωB97X-D3(BJ). Both have core potentials beyond Ne. On 1 measured peak cross section of a transition metal's compound, BEB on Hartree–Fock's levels is off by 0.30 Å² (2.0%), but that is too few to judge."], "members": [{"member": "WH6", "BEB on Hartree–Fock's levels": 8.26, "BEB on G₀W₀'s levels": 8.83}, {"member": "WH2Cl4", "BEB on Hartree–Fock's levels": 16.7, "BEB on G₀W₀'s levels": 19.5}, {"member": "WHCl5", "BEB on Hartree–Fock's levels": 19.0, "BEB on G₀W₀'s levels": 22.5}, {"member": "WCl6", "BEB on Hartree–Fock's levels": 21.6, "BEB on G₀W₀'s levels": 25.3}], "agreement": {"BEB on G₀W₀'s levels against BEB on Hartree–Fock's levels": {"on_each_member's_sign": {"agree": 4, "disagree": 0}, "on_each_pair's_order": {"agree": 6, "disagree": 0}, "mean_difference": 2.64, "mean_absolute_difference_as_percent_of_the_mean_size": 16.1, "mean_absolute_difference_in_changes_between_members_as_percent_of_their_mean_size": 23.8}}}, {"quantity": "the mean static electronic polarisability, in Å³", "methods_and_checks": ["ωB97M-V without its VV10 term, in PySCF, with all electrons in x2c-TZVPPall and diffuse functions. The polarisability is the electronic part alone, from the dipole in small static fields. The check that follows covers only the members that are marked as within it. On 16 measured polarisabilities (of hydrides, halides, three metallocenes and OsO4), ωB97M-V is off by a mean of 0.31 Å³ (3.6%), which passes the limit of 6% that was set beforehand, as do its trends."], "members": [{"member": "WH6", "ωB97M-V": 7.26}, {"member": "WH2Cl4", "ωB97M-V": 16.3}, {"member": "WHCl5", "ωB97M-V": 18.2}, {"member": "WCl6", "ωB97M-V": 21.4}]}]}